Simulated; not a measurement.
{"formula": "Eu2RhTiO6", "space_group": "C2/m", "property": "band gap", "method": {"name": "HSE06, without phonons or spin–orbit coupling", "program": "dft", "known_error": "In our tests HSE06 and r²SCAN disagreed on which magnets are half-metals, as on Co₂MnSi and Co₂FeSi, and we have no test of one spin's gap against measurement."}, "notes": ["HSE06 exaggerates a metal's splitting of the spins, and can make a half-metal of one that really has no such gap, or no moments.", "The calculation keeps the crystal's symmetry, so it could miss a gap that needs orbitals or charges to order, or atoms to pair.", "The remaining notes are on the crystal's structure and ground state.", "r²SCAN can make the volume of a compound of divalent Eu 5% too small. It also binds trivalent Eu too weakly, by about 0.6 eV for each Eu atom beyond its usual error, in our test against measurement.", "r²SCAN can choose the wrong magnetic order in a metal."], "caution": "The crystal's structure or ground state is in some doubt; see the notes after the results.", "structure": {"cell": {"a": 9.556, "b": 5.465, "c": 5.58, "beta": 125.92}, "sites": [["Eu", "4i", 0.2518, 0, 0.7629], ["Rh", "2a", 0, 0, 0], ["Ti", "2d", 0, 0.5, 0.5], ["O", "4i", 0.256, 0, 0.3393], ["O", "8j", 0.0471, 0.2529, 0.7908]], "relaxed_in": "r²SCAN", "starting_structure": "a calculated one, made by putting other elements into a structure from the Materials Project or the Crystallography Open Database and relaxing it with the learned potential PET-OMat"}, "values": {"band_gap_eV": 0.0, "gap_of_one_spin_eV": 2.75}, "ground_state": {"method": "r²SCAN", "program": "dft", "energy_above_hull_meV_per_atom": 11, "band_gap_eV": 0.0, "magnetic_order": "ferromagnetic"}, "notes_on_the_results": {"notes": ["The bands touch, cross or nearly do, so any gap is under 0.05 eV.", "The band edges aren't followed once the gap has closed, so how far the bands overlap or have crossed is unknown.", "It is a half-metal in HSE06: the minority spin has a gap of 2.75 eV, with the Fermi level about 1.8 eV above the gap's lower edge.", "In r²SCAN it is a half-metal too.", "The remaining notes are on the crystal's structure and ground state.", "The crystal lies 11 meV per atom above another structure of this formula, one built by analogy with a form of Ca₂TiRuO₆, in space group P2_1/c.", "Its Eu has a moment of about 6 μB, which marks it as trivalent, or nearly so. The real trivalent ion has no moment in its ground state, since its orbital moment, which is left out here, cancels its spin. r²SCAN also puts its one empty majority-spin 4f level at or just above the Fermi level, which closes any real gap or makes it far too narrow.", "r²SCAN puts europium's filled 4f states too high, which often closes a gap, and then makes its magnetic order unreliable. In that functional the crystal's electrons nearly fill whole bands, so the real one may well be a semiconductor."]}, "run_times": {"this_property": ["HSE06 single point with band energies, 2 runs (10 atoms, 5×5×5 k-mesh, bands at 12 k-points, spin-polarised): 7.5 to 16 min each on 16 vCPUs (Intel Xeon).", "PBEsol+U single point, 2 runs (10 atoms, 3×3×3 k-mesh, spin-polarised): 9 to 11 s each on 4 vCPUs (Intel Xeon).", "PBEsol+U search for the lowest filling of the orbitals (10 atoms, 3×3×3 k-mesh, spin-polarised, light settings): 36 s on 4 vCPUs (Intel Xeon).", "Together these used 6.3 vCPU-hours."]}}